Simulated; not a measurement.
{"material": "amorphous Sc₂O₃ on monolayer WS₂", "family": "amorphous insulators on monolayer channels", "design": {"channel": "WS2", "host": "Sc", "guest": null, "share": 0.3, "nitrogen": 0}, "what": "one periodic stack of amorphous Sc₂O₃ and monolayer WS₂, with two interfaces", "formula": "Sc46W12H8O73S24", "method": "A stack is periodic, with one perfect trigonal prismatic sheet of 12 formula units between the two faces of a film of the insulator. The film was melted and quenched alone by the learned potential PET-MAD, with every mass set to 25 u, and four hydrogens on each face, which extra anions balance (two H₂O in an oxide). Restraints kept it within 21 Å, the anions apart, and each hydrogen on an anion near its face. That potential, with D3's dispersion, laid the sheet on the film and set the stack's height. Then r²SCAN+rVV10 relaxed its atoms for up to about eight steps at Γ, and r²SCAN at one other k-point lined up the sheet and the film's middle by the potentials at their atoms. The insulator's edges are medians over 6 cells of the glass alone, which PET-MAD quenched and r²SCAN relaxed. They are from PBE0 with 1/ε∞ of exact exchange, in one snapshot of PET-MAD's zero-point and 300 K vibrations. The sheet is cut from the 2H crystal, as r²SCAN+rVV10 relaxes that. Its edges are the free sheet's in HSE06, each moved as spin–orbit coupling moves r²SCAN's. The code is our DFT code, but for the crystal, the spin–orbit shifts and the glass's ε∞, which are VASP's.", "check_against_measurements": {"summary": "This method failed its check, against 20 barriers for holes by photoemission on MoS₂ and WS₂ of one or more layers. A change of insulator was 1.31 eV off (root mean square), where 0.5 was allowed and predicting no change gives 1.28. The values were 1.0 eV off, and the worst, one each of TiO₂ and ZnO, 2.5 eV. Three changes of channel on silica were 0.95 eV off, against 0.57. Six conduction edges by internal photoemission were from 0.4 eV too low to 1.4 eV too high. These figures are from before hydrogen was tethered to the anions in the melt. The channel's gap, which the barrier for electrons subtracts, is unchecked, as are the density, the permittivity and the bonds.", "properties": {}}, "caveats": ["The barriers rest on the dipoles of the film's faces, which the potential and the assumed amount of hydrogen set, and the standard errors leave that out. The potential feels no long-range field, and nothing keeps a film unpolarised. So a stack's barriers are for the film's middle, between faces whose own can differ by 2 eV. An insulator that is grown on a sheet may meet it quite differently, and its screening of the sheet's gap isn't included.", "A stack has a gap if r²SCAN gives it over 0.3 eV at its one k-point. The others are averaged in, and the mean is unsound if they are the majority.", "By our own rule, a cell is partly crystallised if its cations' strongest Bragg peak is over half a perfect crystal's. Glassy ones have 0.15 to 0.4 of it, and some lie between.", "The hybrid's gaps of these glasses can miss those of real films by about 2 eV either way. Silica's is 9.9 eV against a measured 8.9 (Afanas'ev and Stesmans, 2000).", "The quick quench leaves defects in some films, such as molecules of water, or silicon with under four anions."], "this_stack": {"electron_barrier_ev": 2.462, "hole_barrier_ev": 1.225, "r2scan_gap_at_one_k_point_ev": 2.287}, "mean_of_all_stacks": {"electron_barrier_ev": 2.327, "hole_barrier_ev": 1.36, "percent_with_a_gap": 100.0}, "partly_crystallised": false, "strongest_bragg_peak_of_the_cations": 0.401, "closest_pair_across_without_hydrogen": {"atoms": "S–O", "angstrom": 3.03}, "hydrogens_on_no_anion": 0, "oxygens_with_two_or_more_hydrogens": 0, "quench_ps": 15.0, "structure_from_learned_potential": {"lattice_angstrom": [[10.97, 0.0, 0.0], [-5.485, 9.5, 0.0], [0.0, 0.0, 24.34]], "sites_fractional": [["W", 0.1714, 0.6709, 0.0748], ["S", 0.8392, 0.3385, 0.0108], ["S", 0.8388, 0.3383, 0.1385], ["W", 0.3382, 0.0059, 0.0748], ["S", 0.005, 0.6718, 0.0107], ["S", 0.0044, 0.6726, 0.1377], ["W", 0.1723, 0.1723, 0.0761], ["S", 0.8382, 0.839, 0.011], ["S", 0.8392, 0.8392, 0.1394], ["W", 0.3378, 0.505, 0.076], ["S", 0.0055, 0.1715, 0.0123], ["S", 0.005, 0.1716, 0.14], ["W", 0.5059, 0.8387, 0.0759], ["S", 0.1722, 0.5047, 0.0112], ["S", 0.171, 0.5058, 0.1403], ["W", 0.505, 0.3405, 0.075], ["S", 0.1725, 0.0069, 0.0109], ["S", 0.173, 0.0057, 0.1395], ["W", 0.6726, 0.672, 0.0756], ["S", 0.3375, 0.3389, 0.0113], ["S", 0.3388, 0.3392, 0.1399], ["W", 0.8379, 0.0048, 0.0756], ["S", 0.505, 0.672, 0.0118], ["S", 0.506, 0.671, 0.1402], ["W", 0.6724, 0.1717, 0.0747], ["S", 0.3397, 0.8388, 0.0112], ["S", 0.3367, 0.8379, 0.1382], ["W", 0.8378, 0.5048, 0.0748], ["S", 0.5054, 0.1728, 0.0108], ["S", 0.5064, 0.1749, 0.1377], ["W", 0.0056, 0.84, 0.0747], ["S", 0.6718, 0.5058, 0.0108], ["S", 0.6718, 0.5051, 0.1396], ["W", 0.006, 0.3388, 0.0756], ["S", 0.6714, 0.0042, 0.0111], ["S", 0.6721, 0.0067, 0.1395], ["Sc", 0.0744, 0.4018, 0.6467], ["Sc", 0.8132, 0.2603, 0.5864], ["O", 0.0863, 0.5245, 0.4732], ["Sc", 0.0081, 0.2921, 0.4841], ["Sc", 0.4368, 0.4982, 0.7605], ["O", 0.3078, 0.8602, 0.3345], ["O", 0.9063, 0.2709, 0.4081], ["O", 0.8197, 0.5843, 0.4956], ["O", 0.572, 0.3584, 0.535], ["O", 0.2058, 0.3255, 0.6561], ["Sc", 0.516, 0.621, 0.2612], ["Sc", 0.6701, 0.585, 0.5572], ["O", 0.8356, 0.6542, 0.6144], ["O", 0.0139, 0.2812, 0.5682], ["O", 0.3443, 0.7963, 0.7674], ["Sc", 0.6915, 0.3657, 0.4692], ["O", 0.3464, 0.9083, 0.4515], ["O", 0.2928, 0.1284, 0.4568], ["O", 0.686, 0.9303, 0.6866], ["O", 0.3049, 0.2344, 0.5725], ["Sc", 0.3097, 0.4578, 0.4027], ["Sc", 0.2899, 0.7898, 0.6049], ["O", 0.4863, 0.4492, 0.4343], ["O", 0.7174, 0.6051, 0.2959], ["Sc", 0.8897, 0.7081, 0.4182], ["Sc", 0.3788, 0.3305, 0.5007], ["O", 0.7271, 0.3666, 0.2508], ["O", 0.7136, 0.7157, 0.3946], ["O", 0.9779, 0.8845, 0.2647], ["O", 0.5576, 0.12, 0.7384], ["O", 0.6575, 0.0569, 0.5803], ["Sc", 0.3066, 0.5811, 0.5219], ["O", 0.4237, 0.4856, 0.3266], ["Sc", 0.5967, 0.4894, 0.3644], ["O", 0.354, 0.5903, 0.7081], ["Sc", 0.4136, 0.0886, 0.3918], ["O", 0.1991, 0.5482, 0.3665], ["Sc", 0.7085, 0.6555, 0.6932], ["Sc", 0.5327, 0.2037, 0.2744], ["O", 0.7772, 0.4753, 0.391], ["Sc", 0.9132, 0.9258, 0.5176], ["Sc", 0.3501, 0.967, 0.7247], ["Sc", 0.6552, 0.8644, 0.5903], ["O", 0.5997, 0.6794, 0.6283], ["Sc", 0.2275, 0.1848, 0.7144], ["O", 0.9768, 0.8859, 0.3666], ["O", 0.87, 0.2072, 0.6644], ["O", 0.8351, 0.0454, 0.3402], ["O", 0.8834, 0.8359, 0.7014], ["O", 0.4953, 0.4422, 0.6872], ["Sc", 0.5015, 0.7897, 0.7235], ["O", 0.1275, 0.7819, 0.6603], ["O", 0.49, 0.2802, 0.3459], ["Sc", 0.992, 0.2425, 0.3337], ["O", 0.3672, 0.6738, 0.2633], ["O", 0.6451, 0.2641, 0.6377], ["O", 0.8342, 0.3388, 0.51], ["Sc", 0.9398, 0.5797, 0.6727], ["O", 0.237, 0.062, 0.346], ["O", 0.1494, 0.3382, 0.2758], ["Sc", 0.1087, 0.0631, 0.4134], ["Sc", 0.2048, 0.5867, 0.7663], ["O", 0.4384, 0.8987, 0.6651], ["O", 0.9988, 0.1028, 0.4765], ["O", 0.8692, 0.9712, 0.5954], ["Sc", 0.8092, 0.8491, 0.3192], ["O", 0.533, 0.848, 0.3777], ["Sc", 0.0738, 0.2868, 0.8173], ["O", 0.0413, 0.1606, 0.7536], ["O", 0.0598, 0.5133, 0.7091], ["O", 0.0204, 0.675, 0.3668], ["O", 0.7612, 0.5045, 0.7177], ["O", 0.9573, 0.4134, 0.3138], ["O", 0.0547, 0.1862, 0.882], ["O", 0.2639, 0.4538, 0.8026], ["Sc", 0.5766, 0.3109, 0.711], ["O", 0.1594, 0.2533, 0.3764], ["Sc", 0.9005, 0.0337, 0.6939], ["O", 0.7051, 0.7642, 0.5194], ["O", 0.0864, 0.0597, 0.6615], ["O", 0.2456, 0.5736, 0.6032], ["Sc", 0.7018, 0.0788, 0.395], ["O", 0.394, 0.6471, 0.4467], ["Sc", 0.8602, 0.5358, 0.3], ["O", 0.4924, 0.0158, 0.238], ["Sc", 0.9762, 0.5645, 0.5325], ["O", 0.0268, 0.4495, 0.8179], ["O", 0.6397, 0.8164, 0.2738], ["O", 0.4524, 0.7955, 0.5476], ["Sc", 0.9937, 0.485, 0.3956], ["O", 0.3817, 0.0072, 0.5614], ["O", 0.1504, 0.7466, 0.5439], ["Sc", 0.3217, 0.757, 0.3996], ["O", 0.4426, 0.516, 0.55], ["Sc", 0.1199, 0.8594, 0.3185], ["Sc", 0.4522, 0.1924, 0.5973], ["O", 0.4222, 0.301, 0.7758], ["Sc", 0.2126, 0.9374, 0.5072], ["O", 0.0256, 0.8681, 0.4653], ["O", 0.5993, 0.6867, 0.7576], ["O", 0.5876, 0.1597, 0.4467], ["O", 0.5744, 0.0911, 0.337], ["O", 0.225, 0.3822, 0.4805], ["Sc", 0.2968, 0.2623, 0.3062], ["Sc", 0.391, 0.5075, 0.6328], ["O", 0.0604, 0.6641, 0.2612], ["Sc", 0.0047, 0.8595, 0.6333], ["O", 0.6798, 0.9719, 0.4667], ["Sc", 0.6035, 0.771, 0.4444], ["O", 0.3838, 0.2309, 0.2441], ["O", 0.2113, 0.0143, 0.7634], ["Sc", 0.6441, 0.0863, 0.6714], ["O", 0.0879, 0.9699, 0.5621], ["Sc", 0.4947, 0.884, 0.2976], ["Sc", 0.1067, 0.1626, 0.5911], ["Sc", 0.5263, 0.9914, 0.5089], ["O", 0.9447, 0.4709, 0.608], ["Sc", 0.1688, 0.5286, 0.2824], ["O", 0.3749, 0.1458, 0.6758], ["H", 0.965, 0.8756, 0.2255], ["H", 0.7811, 0.3301, 0.2331], ["H", 0.0581, 0.684, 0.2224], ["H", 0.4302, 0.9746, 0.2072], ["H", 0.9391, 0.4409, 0.8064], ["H", 0.0484, 0.1759, 0.9211], ["H", 0.1201, 0.9539, 0.779], ["H", 0.3971, 0.2444, 0.8085]]}, "structure_after_r2scan": {"lattice_angstrom": [[10.97, 0.0, 0.0], [-5.485, 9.5, 0.0], [0.0, 0.0, 24.34]], "sites_fractional": [["W", 0.1657, 0.6772, 0.0699], ["S", 0.8332, 0.3443, 0.0057], ["S", 0.8331, 0.3443, 0.1345], ["W", 0.3333, 0.0121, 0.0701], ["S", 0.999, 0.6778, 0.0056], ["S", 0.9986, 0.6782, 0.1336], ["W", 0.1663, 0.1787, 0.0709], ["S", 0.8327, 0.8452, 0.0059], ["S", 0.8334, 0.8448, 0.1349], ["W", 0.3324, 0.5108, 0.0708], ["S", 0.9989, 0.1777, 0.0066], ["S", 0.9994, 0.1781, 0.1356], ["W", 0.5004, 0.8449, 0.0711], ["S", 0.1664, 0.5106, 0.0058], ["S", 0.1654, 0.5113, 0.1353], ["W", 0.4989, 0.3453, 0.0703], ["S", 0.1668, 0.0127, 0.0058], ["S", 0.1668, 0.0117, 0.135], ["W", 0.6669, 0.6776, 0.0705], ["S", 0.332, 0.345, 0.0059], ["S", 0.3329, 0.345, 0.1355], ["W", 0.8328, 0.0115, 0.0708], ["S", 0.4996, 0.6779, 0.0067], ["S", 0.5007, 0.6766, 0.1357], ["W", 0.6662, 0.1777, 0.0702], ["S", 0.3339, 0.8447, 0.0061], ["S", 0.331, 0.8432, 0.1341], ["W", 0.8319, 0.5105, 0.0701], ["S", 0.4997, 0.1786, 0.0056], ["S", 0.5005, 0.1801, 0.1341], ["W", 0.9999, 0.8457, 0.0699], ["S", 0.6659, 0.5114, 0.0057], ["S", 0.6658, 0.5106, 0.1352], ["W", 0.9998, 0.3445, 0.0705], ["S", 0.6659, 0.0105, 0.0061], ["S", 0.667, 0.0122, 0.1353], ["Sc", 0.0753, 0.4021, 0.6494], ["Sc", 0.8141, 0.2577, 0.5894], ["O", 0.0851, 0.5254, 0.4753], ["Sc", 0.0075, 0.2925, 0.4863], ["Sc", 0.4385, 0.4912, 0.7594], ["O", 0.307, 0.8584, 0.3344], ["O", 0.9067, 0.2727, 0.4094], ["O", 0.82, 0.5838, 0.4956], ["O", 0.5723, 0.3586, 0.5361], ["O", 0.2013, 0.3211, 0.6616], ["Sc", 0.5165, 0.6204, 0.2643], ["Sc", 0.6725, 0.5869, 0.5568], ["O", 0.8436, 0.6554, 0.6128], ["O", 0.0152, 0.2803, 0.5706], ["O", 0.3428, 0.787, 0.7679], ["Sc", 0.6925, 0.365, 0.4709], ["O", 0.3477, 0.9103, 0.4521], ["O", 0.2933, 0.1303, 0.4587], ["O", 0.6853, 0.9219, 0.6862], ["O", 0.3146, 0.2585, 0.5796], ["Sc", 0.3093, 0.4585, 0.4042], ["Sc", 0.2919, 0.7871, 0.6061], ["O", 0.4865, 0.4492, 0.4358], ["O", 0.7138, 0.6031, 0.2961], ["Sc", 0.8899, 0.7096, 0.4198], ["Sc", 0.3794, 0.3318, 0.5021], ["O", 0.7326, 0.3638, 0.2533], ["O", 0.714, 0.7168, 0.3949], ["O", 0.9755, 0.8799, 0.2659], ["O", 0.5544, 0.1121, 0.7392], ["O", 0.6597, 0.0535, 0.5815], ["Sc", 0.3076, 0.5822, 0.5227], ["O", 0.4238, 0.4875, 0.329], ["Sc", 0.5963, 0.4896, 0.3661], ["O", 0.3531, 0.5815, 0.7086], ["Sc", 0.4139, 0.0903, 0.3931], ["O", 0.1982, 0.549, 0.3681], ["Sc", 0.7091, 0.6515, 0.6931], ["Sc", 0.5334, 0.2062, 0.2755], ["O", 0.7772, 0.4765, 0.3914], ["Sc", 0.9172, 0.9311, 0.5194], ["Sc", 0.3445, 0.9571, 0.7245], ["Sc", 0.6564, 0.8613, 0.5925], ["O", 0.5992, 0.6708, 0.6279], ["Sc", 0.2271, 0.1789, 0.7175], ["O", 0.9777, 0.887, 0.3681], ["O", 0.8705, 0.2015, 0.6663], ["O", 0.8369, 0.0473, 0.3413], ["O", 0.8868, 0.8291, 0.7014], ["O", 0.4953, 0.4333, 0.6865], ["Sc", 0.4989, 0.7811, 0.7238], ["O", 0.1367, 0.7869, 0.6627], ["O", 0.4883, 0.2808, 0.3467], ["Sc", 0.9931, 0.2453, 0.3352], ["O", 0.3676, 0.6737, 0.2632], ["O", 0.6433, 0.2573, 0.6391], ["O", 0.8341, 0.3381, 0.5129], ["Sc", 0.9439, 0.5826, 0.6753], ["O", 0.2378, 0.0628, 0.3466], ["O", 0.1512, 0.3421, 0.2769], ["Sc", 0.1087, 0.0646, 0.4146], ["Sc", 0.2059, 0.5765, 0.7685], ["O", 0.4396, 0.8925, 0.666], ["O", 0.9971, 0.1041, 0.476], ["O", 0.8713, 0.9677, 0.598], ["Sc", 0.809, 0.8513, 0.3212], ["O", 0.534, 0.8499, 0.3778], ["Sc", 0.0832, 0.2763, 0.8222], ["O", 0.0407, 0.1514, 0.7578], ["O", 0.0594, 0.5122, 0.7121], ["O", 0.0198, 0.6756, 0.3677], ["O", 0.7613, 0.5014, 0.7174], ["O", 0.9572, 0.4146, 0.3152], ["O", 0.0985, 0.1911, 0.8879], ["O", 0.2663, 0.4421, 0.8026], ["Sc", 0.5774, 0.3043, 0.7131], ["O", 0.1605, 0.2542, 0.3772], ["Sc", 0.8999, 0.0272, 0.696], ["O", 0.71, 0.7687, 0.5199], ["O", 0.0864, 0.0565, 0.664], ["O", 0.2474, 0.5696, 0.6043], ["Sc", 0.7017, 0.0798, 0.396], ["O", 0.3946, 0.6484, 0.4472], ["Sc", 0.8599, 0.5382, 0.3023], ["O", 0.4906, 0.0183, 0.2366], ["Sc", 0.9732, 0.5641, 0.5358], ["O", 0.0298, 0.4336, 0.8215], ["O", 0.6394, 0.817, 0.2751], ["O", 0.4527, 0.7961, 0.5484], ["Sc", 0.9944, 0.4866, 0.3978], ["O", 0.3835, 0.0105, 0.5626], ["O", 0.1486, 0.7471, 0.5465], ["Sc", 0.3245, 0.7591, 0.4003], ["O", 0.4483, 0.5226, 0.5476], ["Sc", 0.12, 0.8595, 0.3197], ["Sc", 0.4516, 0.1944, 0.6], ["O", 0.4246, 0.2945, 0.7763], ["Sc", 0.2141, 0.9372, 0.5082], ["O", 0.0261, 0.8699, 0.4673], ["O", 0.5998, 0.6801, 0.7574], ["O", 0.5887, 0.1608, 0.4471], ["O", 0.5733, 0.0923, 0.3371], ["O", 0.2247, 0.3825, 0.4816], ["Sc", 0.2972, 0.2643, 0.3073], ["Sc", 0.3887, 0.4911, 0.6309], ["O", 0.0609, 0.6642, 0.2617], ["Sc", 0.0105, 0.8598, 0.6332], ["O", 0.6793, 0.973, 0.4671], ["Sc", 0.6042, 0.772, 0.4456], ["O", 0.3892, 0.2413, 0.2441], ["O", 0.2093, 0.0067, 0.7652], ["Sc", 0.6429, 0.0798, 0.6727], ["O", 0.0976, 0.9815, 0.5632], ["Sc", 0.494, 0.8856, 0.2975], ["Sc", 0.1098, 0.166, 0.5954], ["Sc", 0.5282, 0.9924, 0.5108], ["O", 0.9456, 0.4695, 0.6113], ["Sc", 0.1688, 0.532, 0.2844], ["O", 0.3727, 0.1391, 0.6774], ["H", 0.9587, 0.8645, 0.2271], ["H", 0.7929, 0.3229, 0.2517], ["H", 0.0576, 0.6862, 0.2234], ["H", 0.4206, 0.9755, 0.2083], ["H", 0.9414, 0.4233, 0.8098], ["H", 0.126, 0.1392, 0.9112], ["H", 0.1137, 0.9446, 0.7766], ["H", 0.4004, 0.2378, 0.809]]}, "definitions": "The barrier for holes is the channel's valence edge less the insulator's, and that for electrons is the insulator's conduction edge less the channel's. By our own rule, the glass's valence edge passes over one filled level for every 20 anions, which in oxides usually puts it 0.2 to 0.7 eV under the highest, and with nitrogen can put it further. Its conduction edge passes over up to as many empty levels that are spread over fewer than ten atoms.", "run_times": ["r²SCAN and HSE06 on the channel in our DFT code, 2 runs (3 to 12 atoms): 22 to 28 s each on 16 vCPUs (AMD EPYC, Intel Xeon).", "melt, quench and vibrations of the glass with PET-MAD, 6 runs (105 atoms): 959 to 2,937 s each on 4 vCPUs (AMD EPYC, Intel Xeon).", "r²SCAN relaxation of the glass in our DFT code, 6 runs (105 atoms): 75 to 466 s each on 16 vCPUs (AMD EPYC, Intel Xeon).", "levels of the glass in our DFT code, once with HSE06 and twice with dielectric-dependent PBE0, 6 runs (105 atoms): 253 to 497 s each on 16 vCPUs (AMD EPYC).", "melt and quench of the film with PET-MAD, 16 runs (127 atoms): 1,315 to 2,535 s each on 4 vCPUs (AMD EPYC, Intel Xeon).", "relaxation of the sheet on the film with PET-MAD and D3, 16 runs (163 atoms): 338 to 581 s each on 4 vCPUs (AMD EPYC).", "r²SCAN+rVV10 relaxation of the stack in our DFT code, 16 runs (163 atoms): 59 to 122 s each on 16 vCPUs (AMD EPYC, Intel Xeon)."]}